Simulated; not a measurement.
{"film": "amorphous Ga₂O₃", "defect": "one added H", "method": "Plane-wave PAW DFT in VASP 6.6.1, with the potentials In_d, Ga_d_GW, Zn, O and H, at 450 eV, in a periodic amorphous cell of about 72 metal atoms, made self-consistent at the one k-point (¼, ¼, ¼). Each run begins with a rough one in PBEsol, which in a charged cell gives a BRMIX warning, as it starts from neutral atoms. Every run is a single point at a structure that r²SCAN relaxed in our DFT code, in a cell that a learned potential had quenched. A defect's structure is a minimum from a search about one site. It needn't be the lowest there, nor its charge the stable one. The cell has one defect for about 100 O, and a uniform background cancels any charge. Its O are matched to the perfect film's by the least movement, which also names any vacant site, and a distance from the defect is from the nearest of that site and its H. r²SCAN and LAK are meta-GGAs, and HSE06 is a screened hybrid. A quadrupole coupling, as NMR sees it, is C_Q = eQV_zz/h, where V_zz is the largest principal value in size of the electric field gradient at the nucleus, with the atoms at rest and no spin. η is that tensor's asymmetry, from 0 to 1, and near 1 the sign of C_Q means little. Q is 2.85783 for ²H, −25.58 for ¹⁷O, 772 for ¹¹⁵In, 107 for ⁷¹Ga and 122 for ⁶⁷Zn, in mb (Pyykkö, Mol. Phys. 116, 1328, 2018), the last good to 8%. The cores are frozen, so their polarisation is left out. The atoms described are any H, any hydroxyl's O, the nearest metal to any H on metal and, where electrons are trapped, the nearby metal or pair of metals whose spheres gain most s electrons in r²SCAN. Beside an H, those must also match the metals that hold the electrons in our DFT code. If that leaves no O or no metal, the most changed one is added, which is that within 4 Å whose 1s level the defect moves most, up or down. In, Ga and Zn count as bonded to O within 2.65, 2.35 and 2.5 Å, and to H within 2.45, 2.2 and 2.25, and H to O within 1.3.", "film's_making": "The film is modelled by 8 cubic, periodic and stoichiometric cells of 180 atoms, with no surface and no hydrogen of their own. A learned potential cooled each from a melt, at 10 K/ps from 1,900 to 700 K, at no pressure. r²SCAN relaxed the cells to zero pressure, though a cube keeps a shear stress of about 1 GPa, and aged them: it put a vacancy (neutral, and +2) or a proton at each O, or a hydride beside each metal atom, relaxed, undid that and relaxed again, and kept any form that was over 0.04 eV lower with no O–O or metal–metal bond. A wider search can still find lower ones. A sputtered or ALD film isn't made so, and its structure may differ.", "known_errors": "Against PySCF's r²SCAN with all electrons in 11 small molecules, the gradients at In, Ga and Zn were on average 10 to 12% too small with the usual potentials, and 2 to 4% with semicore ones, which free the next s and p shells. With either they were about 4% too small at O, and 3% too large at H. In four cells of amorphous InGaZnO₄, semicore potentials raised In's by 10%, Ga's by 9% and Zn's by 4%. No value here is corrected for that. In five defects' cells with the usual potentials, a cutoff of 600 eV or four k-points moved an element's in r²SCAN by under 1% on average. No larger cell was tried, and no second code has repeated a film.", "lab_check": "Against seven measured couplings of Zn, Ga and O in crystalline oxides and hydroxides, r²SCAN's median miss was 20%, which misses our bar of 15%, LAK's 20% and HSE06's 18%. r²SCAN's were 20 to 26% too small at three Ga, 43% at the one Zn, and up to 17% too large at three O. With semicore potentials, which we tried afterwards, its median miss was 18%. We found none at In or H, or in a film.", "series": "Quadrupole couplings: added H atoms in amorphous Ga₂O₃", "cell": {"name": "cell 5, site 136", "atoms_with_no_defect": "Ga72 O108", "side_Å": 12.87, "film's_density_g/cm³": 5.26}, "charge": "−1", "hydrogen_is": "H on metal", "atoms_within_4_Å_of_the_defect_or_described_below,_by_their_numbers_in_this_cell,_xyz_in_Å": "H 180: 0.00 0.00 0.00; Ga 15: 0.71 -0.88 1.04; O 103: 1.02 1.44 -1.51; Ga 33: 2.35 0.23 -1.09; O 162: 2.58 -0.61 0.57; O 178: 0.04 -2.58 0.95; O 156: 0.53 -0.28 2.77; O 150: -2.18 1.88 -0.04; O 134: -2.63 -1.26 0.89; O 136: -0.50 -0.68 -2.96; Ga 46: -0.29 1.38 3.07; Ga 60: 0.04 1.16 -3.20; O 145: 2.36 -1.27 -2.23; Ga 45: -2.86 1.24 -1.57; Ga 35: -1.64 -2.70 1.70; O 73: 2.86 2.28 0.32; O 175: -2.13 1.26 2.72; O 171: -1.59 1.88 -2.75; O 157: -3.15 -0.49 -1.86; Ga 5: 1.68 3.21 -0.84; Ga 36: 0.88 -1.84 -3.20; Ga 7: -1.41 3.59 -0.10; O 110: 0.88 2.66 2.68; Ga 66: -3.00 -0.41 2.56", "about_this_form": ["This form came from a search for H on metal, which usually isn't the lowest at this charge: in r²SCAN a hydroxyl beside a metal–metal bond is often lower."], "nuclei": [{"nucleus": "²H of atom 180", "is": "an H on metal", "neighbours_(and_how_many_O_each_metal_has)": "Ga at 1.54 Å (3 O); nearest O at 2.32 and 2.71 Å", "C_Q_MHz": {"r²SCAN": 0.076, "LAK": 0.08, "HSE06": 0.077}, "η": {"r²SCAN": 0.05, "LAK": 0.06, "HSE06": 0.05}}, {"nucleus": "¹⁷O of atom 162", "is": "the most changed O within 4 Å", "neighbours_(and_how_many_O_each_metal_has)": "Ga at 1.87 Å (4 O), Ga at 1.94 Å (6 O), Ga at 1.94 Å (3 O)", "from_the_defect_Å": 2.71, "in_the_perfect_film": "Ga at 1.86 Å (4 O), Ga at 1.89 Å (4 O), Ga at 2.01 Å (6 O)", "moved_from_there_Å": 0.01, "in_the_perfect_film_in_r²SCAN": {"C_Q_MHz": 6.97, "η": 0.16}, "C_Q_MHz": {"r²SCAN": 6.43, "LAK": 6.1, "HSE06": 6.61}, "η": {"r²SCAN": 0.35, "LAK": 0.35, "HSE06": 0.36}}, {"nucleus": "⁷¹Ga of atom 15", "is": "the nearest metal to an H on metal", "neighbours": "O at 1.83, 1.84 and 1.94 Å; H at 1.54 Å; nearest metal Ga at 2.91 Å", "from_the_defect_Å": 1.54, "in_the_perfect_film": "O at 1.76, 1.82, 1.86 and 2.14 Å; nearest metal Ga at 2.94 Å", "moved_from_there_Å": 0.75, "in_the_perfect_film_in_r²SCAN": {"C_Q_MHz": 39.5, "η": 0.65}, "C_Q_MHz": {"r²SCAN": -25.3, "LAK": -25.1, "HSE06": -26.0}, "η": {"r²SCAN": 0.76, "LAK": 0.77, "HSE06": 0.77}}], "other_atoms_within_4_Å": {"columns": "the atom (and its neighbours), its distance from the defect in Å, C_Q in MHz in the perfect film in r²SCAN, the same here in r²SCAN, LAK and HSE06, and η here in r²SCAN", "rows": ["O 103 (Ga3) 2.32 5.69 6.67 6.40 6.80 0.16", "Ga 33 (4 O) 2.60 -16.1 -19.7 -19.9 -20.4 0.63", "O 178 (Ga3, was Ga2) 2.75 5.75 4.50 4.16 4.72 0.63", "O 156 (Ga3) 2.84 5.98 4.95 4.67 5.10 0.37", "O 150 (Ga3) 2.88 4.09 4.05 3.78 4.19 0.59", "O 134 (Ga3) 3.05 -5.70 -5.07 -4.82 -5.20 0.85", "O 136 (Ga3) 3.07 6.21 6.12 5.75 6.31 0.29", "Ga 46 (4 O) 3.37 -24.6 -23.7 -23.7 -24.9 0.46", "Ga 60 (5 O) 3.41 -20.8 -20.0 -20.1 -20.5 0.54", "O 145 (Ga3) 3.49 5.33 5.49 5.14 5.67 0.21", "Ga 45 (4 O) 3.49 -22.3 -22.2 -22.1 -22.9 0.13", "Ga 35 (5 O) 3.58 -8.4 -9.1 -9.2 -9.5 0.62", "O 73 (Ga3) 3.67 5.13 5.19 4.95 5.31 0.38", "O 175 (Ga3) 3.68 5.43 5.26 4.90 5.44 0.54", "O 171 (Ga3) 3.69 6.39 6.37 6.02 6.54 0.48", "O 157 (Ga3) 3.69 4.83 4.91 4.51 5.11 0.38", "Ga 5 (5 O, was 4 O) 3.72 21.9 19.5 19.8 20.1 0.73", "Ga 36 (4 O) 3.80 11.8 10.5 10.5 10.8 0.10", "Ga 7 (4 O) 3.86 26.0 25.9 25.9 26.5 0.17", "O 110 (Ga2) 3.88 -6.25 -6.58 -6.18 -6.81 0.33", "Ga 66 (5 O) 3.97 6.2 6.6 6.6 -6.9 0.98"]}, "run_times": ["r²SCAN ground state, with core levels and field gradients, in VASP, 2 runs (180 to 181 atoms): 515 to 764 s each on 16 vCPUs (AMD EPYC, Intel Xeon).", "LAK ground state, with core levels and field gradients, in VASP (181 atoms): 915 s on 16 vCPUs (Intel Xeon).", "HSE06 ground state, with core levels and field gradients, in VASP (181 atoms): 3,495 s on 16 vCPUs (Intel Xeon)."]}